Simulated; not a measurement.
{"formula": "K3Y3SnS8", "space_group": "R-3m", "property": "Mössbauer parameters", "of": {"nucleus": "119Sn"}, "method": {"name": "r²SCAN+rVV10", "program": "dft", "known_error": "In our tests its isomer shifts missed 27 measured ones by 0.12 mm/s on average, and its splittings were typically a quarter off, and too large for tin(II)."}, "notes": ["The parameters are for atoms at rest. Velocities are for the γ ray of 23.87 keV. The splitting has the sign of eQVzz, for the excited level's tabulated quadrupole moment Q of −132 mb (Stone, IAEA, INDC(NDS)-0833, 2021).", "The isomer shift is against CaSnO₃ or SnO₂, from the density at the nucleus by a straight line that is fitted to the measured shifts of 27 sites. How well it ranks similar crystals hasn't been tested.", "Spin–orbit coupling is left out, which can move the gradients at and beside Sn. In our tests it moved some heavy elements' by next to nothing, and Bi's in Bi₂Se₃ by over half."], "caution": "The crystal's structure or ground state is in some doubt; see the notes after the results.", "structure": {"cell": {"a": 7.899, "c": 22.209}, "sites": [["K", "9d", 0.5, 0, 0.5], ["Y", "9e", 0.5, 0, 0], ["Sn", "3a", 0, 0, 0], ["S", "6c", 0, 0, 0.2659], ["S", "18h", 0.1582, 0.8418, 0.0656]], "relaxed_in": "r²SCAN+rVV10", "starting_structure": "a calculated one from the Alexandria database"}, "values": {"sites": {"Sn": {"isomer_shift_mm_per_s": 1.07, "quadrupole_splitting_mm_per_s": 0.06, "Vzz_1e21_V_per_m2": -0.75, "asymmetry": 0, "Vzz_axis": "along c"}}}, "ground_state": {"method": "r²SCAN+rVV10", "program": "dft", "energy_above_hull_meV_per_atom": 25, "magnetic_order": "none"}, "notes_on_the_results": {"notes": ["By Löwdin's projections, Sn's valence shell holds 1.15 s and 1.95 p electrons, of which the p orbital along the axis of Vzz holds 0.66 electrons, and the two across it 0.64 each on average. These counts move charge from anions to cations, so they compare only between sites with like neighbours, and to about 0.03 electron. In our tests an imbalance of under 0.2 electron followed the gradient poorly. In a few test crystals an s electron was worth about +3.6 mm/s of shift, and a p electron −0.4.", "The remaining notes are on the crystal's structure and ground state.", "At its size, the gap in r²SCAN+rVV10 is typically 20 to 40% too narrow, by our tests, and can be under half the real one."]}, "run_times": {"this_property": ["r²SCAN+rVV10 single point with electric field gradients (15 atoms, 100 k-points): 39 s on 4 vCPUs (Intel Xeon).", "r²SCAN+rVV10 single point (15 atoms, 100 k-points): 27 s on 4 vCPUs (Intel Xeon).", "Together these used 4.4 vCPU-minutes."]}}